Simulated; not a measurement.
{"formula": "BiB3O6", "space_group": "C2", "property": "the elastic constants, and the bulk, shear and Young's moduli", "method": {"name": "small strains, starting from the crystal as relaxed in rev-vdW-DF2", "program": "VASP 6.6.1", "run_in": "rev-vdW-DF2", "as_run": ["VASP strained the relaxed crystal, in rev-vdW-DF2."], "by_quantity": ["bulk modulus: rev-vdW-DF2, Hill's mean"], "in_general": "The cell is strained slightly along each independent direction, its atoms are relaxed, and the elastic constants are read from the stresses, in the ground state's own method and magnetic order. The moduli are Hill's means for a dense polycrystal at 0 K. They say how a perfect crystal gives at first, and nothing of when it yields or breaks. Our DFT code, VASP or ABINIT gives the forces and stresses, and our own scripts fit the constants to them. Outside our DFT code they also relax the atoms, and they correct VASP's stress for its cutoff."}, "notes": ["VASP strained the relaxed crystal, in rev-vdW-DF2."], "caution": "Some of these results are doubtful; see the notes after them.", "structure": {"cell": {"a": 7.205, "b": 4.945, "c": 6.549, "beta": 104.88}, "sites": [["Bi", "2a", 0, 0, 0], ["B", "2b", 0, 0.6931, 0.5], ["B", "4c", 0.2487, 0.5436, 0.3053], ["O", "4c", 0.0919, 0.874, 0.6826], ["O", "4c", 0.1446, 0.5213, 0.4488], ["O", "4c", 0.2103, 0.6954, 0.1234]], "relaxed_in": "rev-vdW-DF2", "starting_structure": "a measured one from the Crystallography Open Database"}, "values": {"bulk_modulus_in_GPa": 47, "shear_modulus_in_GPa": 30, "Young's_modulus_in_GPa": 74}, "notes_on_the_results": {"notes": ["Elastic constants in GPa (atoms relaxed under strains of about 1%, x along a and y in the plane of a and b): C₁₁ = 214, C₁₂ = 62.9, C₁₃ = 65.2, C₂₂ = 40.1, C₂₃ = 8.5, C₃₃ = 123, C₄₄ = 16.4, C₅₅ = 77.8, C₆₆ = 69.7, C₁₅ = −60.4, C₂₅ = 10.7, C₃₅ = −55.1, C₄₆ = −4.9.", "A polycrystal, by Hill's mean: bulk modulus 46.6 GPa, shear modulus 30.1 GPa, Young's modulus 74.3 GPa, Poisson's ratio 0.23. The crystal is so anisotropic that the mean is only a rough guide, since Reuss's and Voigt's bounds put the bulk modulus between 20.8 and 72.3 GPa and the shear modulus between 11.3 and 48.9 GPa."]}, "run_times": {"this_calculation": ["The learned potential PET-OMat, finite-difference Hessian to precondition DFT's relaxation, 9 runs (10 atoms): 9 to 12 s each on 4 vCPUs (AMD EPYC), summing to 92 s.", "VASP, rev-vdW-DF2 relaxation in a fixed cell for the elastic constants, 9 runs (10 atoms, 180 k-points): from 57 s (3 steps) to 5.3 min (4 steps) on 16 vCPUs, summing to 27 min.", "Together these used 7.2 vCPU-hours."]}}